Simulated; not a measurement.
{"formula": "CoNi15Al4", "space_group": "P4/mmm", "property": "magnetocrystalline anisotropy and orbital moments", "method": {"name": "r²SCAN with spin–orbit coupling, in the projected form, by second variation, summed by tetrahedra, without the spins' canting", "program": "dft", "known_error": "On 20 ferromagnetic metals in our tests, given their measured structures and orders, it had the measured easy direction for 16 and the anisotropy constant within a factor of two for 10, but another order can reverse its sign. r²SCAN has no unique form for spins that can tilt. On 60 random magnets with small cells, in the DFT code but with smearing, older PAW data and coarser k-meshes, the spin–orbit part in its multicollinear form, which we trust less, differed from the projected form's by a median of 21%, and had the other sign for 6."}, "notes": ["The anisotropy field is 2K/M, the magnetic hardness is √(K/μ₀M²), and the bound on the energy product is for a coercivity as large as that field.", "The anisotropy is for 0 K, and includes the dipolar energy. We haven't tested the orbital moments against measurements.", "An element's sites are numbered as they come in the structure.", "The remaining notes are on the crystal's structure and ground state.", "r²SCAN puts the magnetic metals Cr, Fe and Co too low in energy beside many of their compounds, so one that has been made can seem unstable, most of all where that element is among its competing phases.", "r²SCAN can give a metal moments that are too large, or that the real one lacks, and can choose the wrong order."], "structure": {"cell": {"a": 3.516, "c": 17.628}, "sites": [["Co", "1a", 0, 0, 0], ["Ni", "1c", 0.5, 0.5, 0], ["Ni", "2e", 0, 0.5, 0.5], ["Ni", "2h", 0.5, 0.5, 0.1987], ["Ni", "2h", 0.5, 0.5, 0.3995], ["Ni", "4i", 0, 0.5, 0.0978], ["Ni", "4i", 0, 0.5, 0.2993], ["Al", "2g", 0, 0, 0.1998], ["Al", "2g", 0, 0, 0.3999]], "relaxed_in": "r²SCAN", "starting_structure": "a calculated one from the Alexandria database"}, "values": {"anisotropy_constant_MJ_per_m3": 0.16, "anisotropy_energy_meV_per_magnetic_atom": 0.036, "easy_axis": "c", "direction_is_clear_of_the_k_point_error": true, "anisotropy_field_T": 0.93, "magnetic_hardness_parameter": 1.03, "bound_on_the_energy_product_kJ_per_m3": 38, "spin_magnetisation_T": 0.44, "orbital_moments_μB": {"spins along c": {"Co": 0.081, "Ni1": 0.056, "Ni2": 0.021, "Ni3": 0.019, "Ni4": 0.017, "Ni5": 0.038, "Ni6": 0.02}, "spins along a": {"Co": 0.078, "Ni1": 0.045, "Ni2": 0.02, "Ni3": 0.022, "Ni4": 0.022, "Ni5": 0.037, "Ni6": 0.019}}}, "ground_state": {"method": "r²SCAN", "program": "dft", "energy_above_hull_meV_per_atom": 5, "magnetic_order": "ferromagnetic"}, "notes_on_the_results": {"notes": ["Spin–orbit coupling is added to the collinear state by second variation. In r²SCAN the spin moments within atomic spheres are Co 2.22, Ni1 0.76, Ni2 0.37, Ni3 0.39, Ni4 0.37, Ni5 0.65, Ni6 0.35, Al1 −0.03, Al2 −0.04 μB. The magnetic atoms are taken to be those of Co, Ni1 and Ni5.", "The easy axis is c. Spins at right angles to it, along a, cost 0.0364 meV per magnetic atom more, so K = 0.161 MJ/m³, to within about 0.017 from the k-points and how they are summed.", "In meV per magnetic atom, the energy along a less that along c is made of +0.049 from spin–orbit coupling in second variation with smearing, −0.002 from removing the smearing and −0.011 from the dipolar fields between the atoms (without a sample's shape). Half the change in each element's spin–orbit energy is Co +0.043, Ni +0.006, Al −0.001. That splits what two elements cause together equally between them, and would add up to the first part if second order were exact.", "Orbital moments are means over a site's atoms, projected on orthogonalised (Löwdin) atomic orbitals, in second variation, and positive where parallel to the atom's spin.", "The dipolar part is summed over the spin density of the run without spin–orbit coupling. It leaves out each atom's field on itself, taking an atom to be all the points that lie nearest to it.", "In its projected form, r²SCAN sees the spin density only along the direction that is being tested, so a tilt of the spins away from that direction has no exchange field. Symmetry lets the spins cant when they lie along some of these directions. The projected form leaves out the energy of that canting, which can exceed the whole anisotropy, and reverse its sign.", "The moments in this calculation differ from the ground state's by up to 0.12 μB, so it may be in another electronic state, with another anisotropy.", "The finest k-mesh has 2,904 points. The directions' energies are summed on it by tetrahedra, which have no smearing but converge more slowly with the k-mesh. The density, the spin and orbital moments and the elements' shares have a Gaussian smearing of 0.1 eV. The PAW data and the cutoff, of 561 eV, are the defaults of the DFT code."]}, "run_times": {"this_property": ["r²SCAN single point (20 atoms, 363 k-points, spin-polarised): 50 s on 8 vCPUs (Intel Xeon).", "NumPy and SciPy, dipolar sum over the spin density: 10 s on 8 vCPUs (Intel Xeon).", "r²SCAN single point with force-theorem magnetic anisotropy, continued from the converged state (20 atoms, 363 k-points, 2,904-point k-mesh for the non-self-consistent bands, spin-polarised): 12 min on 8 vCPUs (Intel Xeon).", "Together these used 1.7 vCPU-hours."]}}